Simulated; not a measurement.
{"formula": "Ca2Pt2AsP", "space_group": "Pmc2_1", "property": "orbital make-up of the electronic states", "method": {"name": "r²SCAN, with Löwdin's projections of the states", "program": "our DFT code", "known_error": "In our tests on 61 crystals, our DFT code and VASP agreed within 0.05 eV on a centre and 1 point on a share nine times in ten, but another choice of orbitals often changes a share by 10 to 60% of itself, and typically moves a centre by 0.1 eV, or by 0.3 for an early metal's d and 0.7 for a metal's p."}, "notes": ["Our DFT code projects the states on free atoms' orbitals, made orthogonal by Löwdin's method, and our own script averages over energy, so counts and shares are approximate.", "A shell's centre is the mean energy of the middle 80% of its filled states, over all its element's atoms, and its marks are the means around their 10% and 90% points. Its count includes its share of the bonds, so a formally empty shell has one too.", "Energies are from the Fermi level, and states are counted down to −12 eV, or −17 for As 4s, As 4p and P 3p. A shell may have gaps between its marks, so its centre is a mean and needn't be a level. Weight in a distant band can pull a mark far out, and the centre too.", "Densities of states are of both spins, and are converged to about 5%, except beside narrow peaks and in dips. Those at the Fermi level are averaged over about 0.1 eV, so beside a steep edge they take in its tail.", "The rest of the states lies in shells that aren't named, such as most elements' outer s, or in no orbital, as between the atoms. Most metals' empty p shells aren't projected on, so their neighbours' counts and shares take in part of that weight.", "The empty d shell of Ca is projected on for the shares, and not for the counts.", "The d shell of Ca is wide enough to take in part of the neighbours' states, so its weight at the Fermi level can be too high.", "These states are calculated without spin–orbit coupling, which would split Pt 5d."], "caution": "The crystal's structure or ground state is in some doubt; see the notes after the results.", "structure": {"cell": {"a": 4.374, "b": 8.434, "c": 6.683}, "sites": [["Ca", "2a", 0, 0.0909, 0], ["Ca", "2a", 0, 0.376, 0.4383], ["Pt", "2b", 0.5, 0.1651, 0.6941], ["Pt", "2b", 0.5, 0.3391, 0.0599], ["As", "2b", 0.5, 0.1189, 0.3199], ["P", "2b", 0.5, 0.4309, 0.7398]], "relaxed_in": "r²SCAN", "starting_structure": "a calculated one, made by putting other elements into a structure from the Materials Project or the Crystallography Open Database and relaxing it with the learned potential PET-OMat"}, "values": {"filled_shells": {"Pt 5d": {"electrons_per_atom": 9.0, "centre_eV": -4.05, "lower_mark_eV": -6.1, "upper_mark_eV": -2.2}, "As 4s": {"electrons_per_atom": 1.7, "centre_eV": -11.78, "lower_mark_eV": -12.5, "upper_mark_eV": -7.8}, "As 4p": {"electrons_per_atom": 4.3, "centre_eV": -3.58, "lower_mark_eV": -6.1, "upper_mark_eV": -1.2}, "P 3p": {"electrons_per_atom": 4.1, "centre_eV": -4.27, "lower_mark_eV": -7.2, "upper_mark_eV": -1.0}}, "states_at_the_fermi_level_per_eV_per_atom": 0.077, "mean_states_per_eV_per_atom_in_ranges_from_the_fermi_level": {"−1.5 to 0 eV": 0.33, "−0.3 to 0 eV": 0.075, "0 to 0.3 eV": 0.12, "0 to 1.5 eV": 0.37}, "shares_at_the_fermi_level_percent": {"Ca 3d": 27, "Pt 5d": 25, "P 3p": 18, "As 4p": 8, "As 4s": 2, "the rest": 20}, "states_at_the_fermi_level_per_eV_per_atom_of_its_element": {"Ca 3d": 0.063, "Pt 5d": 0.057, "As 4s": 0.007, "As 4p": 0.038, "P 3p": 0.083}}, "ground_state": {"method": "r²SCAN", "program": "our DFT code", "energy_above_hull_meV_per_atom": 0, "magnetic_order": "none"}, "notes_on_the_results": {"notes": ["Within 1.5 eV of the Fermi level the density of states, per eV and atom and averaged over about 0.1 eV, is highest (0.74) at −1.35 eV. Within 1.5 eV of the Fermi level it is lowest (0.061) at −0.05 eV.", "The remaining notes are on the crystal's structure and ground state.", "The ground state's bands, in r²SCAN, touch or overlap only slightly, and that functional can close a real gap."]}, "run_times": {"this_property": ["Our DFT code, r²SCAN single point with density of states, 2 runs (12 atoms, 240 k-points, 1,200-point k-mesh for the density of states): 52 to 60 s each on 16 vCPUs (AMD EPYC).", "Of these, the runs added for the analysis of the shells (methods run: r²SCAN) used 14 vCPU-minutes.", "Of these, the runs added for the analysis of the Fermi level (methods run: r²SCAN) used 16 vCPU-minutes.", "A calculation may also rest on runs that weren't added for it."]}}